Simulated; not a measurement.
{"formula": "Ta4WMo", "space_group": "P4/mmm", "property": "relaxed structure and formation energy", "method": {"name": "r²SCAN", "program": "dft", "known_error": "On alloys and other crystals with few anions or none in our tests, it missed measured formation enthalpies by 0.05 eV per atom and volumes by 1.5% on average. Its competing phases and elements may have used any of our builds. Put on one zero, their energies agreed within 0.13 meV per atom in nine of ten, but about one magnetic run in fifty ended in another state."}, "notes": ["A learned potential took the relaxation's first steps, and DFT finished it. No distortion of lower symmetry was looked for, except any that an order of spins or orbitals brings, so the crystal may be unstable against one.", "The values with spin–orbit coupling rest on a further run, with no atom moved. All the others leave it out.", "The hull is built from a list of measured and predicted phases of these elements, in the same method. Most of those were relaxed by a learned potential and then loosely by DFT, which in a few left the potential's cell as it was.", "In our tests the cohesive energies of 22 transition metals missed by 0.4 eV per atom on average, and a compound carries its elements' errors in proportion.", "The states at the Fermi level are averaged over about 0.1 eV.", "A label such as Ta1 counts that element's sites, in the structure's order.", "The formation energy is relative to bcc Ta, bcc W and bcc Mo.", "Our list of phases has no other structure of this formula, so none was compared."], "structure": {"cell": {"a": 3.237, "c": 9.839}, "sites": [["Ta", "2g", 0, 0, 0.3409], ["Ta", "2h", 0.5, 0.5, 0.1604], ["W", "1a", 0, 0, 0], ["Mo", "1d", 0.5, 0.5, 0.5]], "relaxed_in": "r²SCAN", "before_relaxation": {"source": "a calculated one from the Alexandria database", "space_group": "P4/mmm", "cell": {"a": 3.251, "c": 9.859}, "sites": [["Ta", "2g", 0, 0, 0.3399], ["Ta", "2h", 0.5, 0.5, 0.1612], ["W", "1a", 0, 0, 0], ["Mo", "1d", 0.5, 0.5, 0.5]]}}, "values": {"formation_energy_eV_per_atom": -0.117, "energy_above_hull_meV_per_atom": 3, "cohesive_energy_eV_per_atom": 7.69, "band_gap_eV": 0.0, "states_at_fermi_level_per_eV_per_atom": 0.9, "unenhanced_sommerfeld_coefficient_mJ_per_K2_per_mol_of_atoms": 2.12, "density_g_per_cm3": 16.17, "volume_Å3_per_atom": 17.18, "magnetic_order": "none", "formation_energy_with_spin_orbit_eV_per_atom": -0.121, "band_gap_with_spin_orbit_eV": 0.0, "states_at_fermi_level_with_spin_orbit_per_eV_per_atom": 0.9, "dimensions_of_bonding": 3, "is_polar": false, "nearest_neighbours_Å": {"Ta–Mo": 2.77, "Ta–W": 2.78}, "neighbours": {"Ta1": "4 Mo at 2.77 Å, 9 Ta (4 at 2.90, 1 at 3.13 and 4 at 3.24 Å) and 1 W at 3.35 Å", "Ta2": "4 W at 2.78 Å, 9 Ta (4 at 2.90, 1 at 3.16 and 4 at 3.24 Å) and 1 Mo at 3.34 Å", "W": "10 Ta (8 at 2.78 and 2 at 3.35 Å) and 4 W at 3.24 Å", "Mo": "10 Ta (8 at 2.77 and 2 at 3.34 Å) and 4 Mo at 3.24 Å"}, "lowest_mixture_of_other_formulas": [{"formula": "Ta5Mo2", "space_group": "C2/m", "share_of_atoms": 0.389, "formation_energy_eV_per_atom": -0.141, "structure_is_from": "Alexandria"}, {"formula": "Ta2W", "space_group": "I4/mmm", "share_of_atoms": 0.333, "formation_energy_eV_per_atom": -0.079, "structure_is_from": "Alexandria"}, {"formula": "Ta3WMo", "space_group": "C2/m", "share_of_atoms": 0.278, "formation_energy_eV_per_atom": -0.139, "structure_is_from": "Alexandria"}], "energy_above_that_mixture_meV_per_atom": 3}, "notes_on_the_results": {"notes": ["The relaxed crystal is itself among the listed phases, one from Alexandria.", "No lower state came from starting with parallel or opposed spins."]}, "run_times": {"relaxation_and_ground_state": ["The learned potential PET-MAD, first guess at the structure, which DFT may not use (6 atoms): 14 s on 4 vCPUs (AMD EPYC).", "r²SCAN single point, 20 runs: from 6 s (6 atoms, 324 k-points, light settings) to 29 s (12 atoms, 200 k-points, spin-polarised, light settings) on 4 vCPUs (AMD EPYC), summing to 4.4 min.", "r²SCAN relaxation (6 atoms, 384 k-points, 5 steps): 13 s on 4 vCPUs (AMD EPYC).", "r²SCAN relaxation (6 atoms, 864 k-points, 5 steps): 10 s on 16 vCPUs (AMD EPYC).", "r²SCAN single point with band energies (6 atoms, 432 k-points, bands at 205 k-points): 14 s on 4 vCPUs (AMD EPYC).", "r²SCAN single point with density of states (6 atoms, 243 k-points, 1,944-point k-mesh for the density of states): 10 s on 4 vCPUs (AMD EPYC).", "r²SCAN+SOC single point with density of states (6 atoms, 243 k-points, 1,944-point k-mesh for the density of states): 15 s on 16 vCPUs (AMD EPYC).", "Together these used 28 vCPU-minutes."]}}